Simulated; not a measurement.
{"formula": "WO3", "space_group": "Pbcn", "property": "surface energy and band edges", "of": {"face": "(1 1 0)", "termination": "WO0.5 (out of WO), with 0.5 O (out of WO) at 0.43 Å and 2 O at 1.36 Å beneath it as cut"}, "method": {"name": "r²SCAN on a slab, with HSE06 for the band edges that are marked so", "program": "dft", "known_error": "In our tests on ten faces, ionisation energies were on average 0.4 eV off in HSE06 and 0.8 in r²SCAN, and up to 1.1 and 1.7 too low (MgO), and seven faces' affinities 0.3 and 0.4 eV off on average, and up to 0.9 and 1.2; the surface energy is untested."}, "notes": ["The band edges are the crystal's own, and leave out the face's states in the gap.", "The cut isn't flat, but goes round some atoms.", "The cut breaks 14.8 W–O (1.76 to 2.08 Å) bonds per nm², for the two new faces together.", "The slab is bare and stoichiometric. A learned potential (PET-OMat) chose its cut and starting positions, from which r²SCAN relaxed it, with its middle held. A reconstruction may have been missed.", "The values leave out spin–orbit coupling.", "The remaining notes are on the crystal's structure and ground state.", "A measured crystal that otherwise matches it is reported with a distortion to a lower symmetry, which the calculated one lacks.", "The gap in r²SCAN is typically 20 to 30% too narrow, by our tests."], "caution": "Some of these results are doubtful; see the notes after them.", "values": {"surface_energy_J_per_m2": 0.57, "ionisation_energy_eV": 8.58, "electron_affinity_eV": 6.56, "ionisation_energy_hse06_eV": 9.37, "electron_affinity_hse06_eV": 6.47, "gap_at_face_eV": 1.8, "filled_surface_states_above_valence_top_eV": 0.21, "tensile_surface_stress_averaged_over_directions_N_per_m": 2.6, "outer_atoms_move_out_from_slab_middle_A": {"W": -1.14, "O": 0.47}}, "measured": ["Measured on WO3 (P21/c): electron affinity 6.4 eV."], "structure": {"cell": {"a": 7.338, "b": 7.769, "c": 7.58}, "sites": [["W", "8d", 0.2482, 0.2181, 0.0279], ["O", "8d", 0.0004, 0.2206, 0.9655], ["O", "8d", 0.2144, 0.2424, 0.2594], ["O", "8d", 0.2181, 0.4948, 0.0122]], "relaxed_in": "r²SCAN", "starting_structure": "a calculated one from the Materials Project", "slab": {"atoms": 96, "thickness_A": 16.0, "surface_cell": {"a": 7.58, "b": 10.69, "gamma": 90.0}}}, "ground_state": {"method": "r²SCAN", "program": "dft", "energy_above_hull_meV_per_atom": 0, "magnetic_order": "none"}, "notes_on_the_results": {"notes": ["Relaxing forms new W–O bonds of 1.82 Å in place of severed ones.", "It moves W atoms by up to 2.5 Å, so the values are of a face that has rearranged, and may no longer end as it was cut.", "The surface energy isn't converged with thickness: a thinner slab gives 0.66 J/m².", "Relaxed in a learned potential, the crystal itself gains a little by distorting, which may have lowered this surface energy by up to 0.03 J/m².", "Another cut of this face gives 0.52 J/m²."]}, "run_times": {"this_property": ["The learned potential PET-OMat, first guess at the structure, which DFT may not use (32 atoms): 10 s on 4 vCPUs (Intel Xeon).", "The learned potential PET-OMat, screening and relaxations of candidate slabs, 3 runs (at most 128 atoms): from 2.8 min (1 face) to 15 min (12 faces) on 16 vCPUs, summing to 22 min.", "r²SCAN relaxation in a fixed cell, 8 runs (cell with vacuum): from 35 s (64 atoms, 6 k-points, 9 steps) to 1.8 min (96 atoms, 9 k-points, 13 steps) on 16 vCPUs, summing to 8.7 min.", "r²SCAN single point, 12 runs (cell with vacuum): from 16 s (64 atoms, 4 k-points) to 42 s (96 atoms, 6 k-points) on 16 vCPUs, summing to 4.8 min.", "r²SCAN single point, 3 runs (32 atoms): from 13 s (36 k-points) to 17 s (30 k-points) on 4 vCPUs (AMD EPYC), summing to 44 s.", "r²SCAN single point with band energies, 4 runs (96 atoms, cell with vacuum): from 67 s (6 k-points, bands at 14 k-points) to 1.8 min (6 k-points, bands at 17 k-points) on 16 vCPUs (AMD EPYC), summing to 5.8 min.", "r²SCAN single point with band energies (32 atoms, 3×3×3 k-mesh, bands at 1 k-point): 16 s on 4 vCPUs (AMD EPYC).", "HSE06 single point (32 atoms, 3×3×3 k-mesh): 24 s on 16 vCPUs (AMD EPYC).", "HSE06 single point, 4 runs (64 atoms, 4 k-points, cell with vacuum): 13 to 75 min each on 16 vCPUs (AMD EPYC), summing to 2.9 h.", "Together these used 58 vCPU-hours.", "These runs were for 4 cuts of its faces together."]}}